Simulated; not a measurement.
{"formula": "Cu4TeSeS2", "space_group": "I-4", "property": "relaxed structure and formation energy", "method": {"name": "r²SCAN", "program": "dft", "known_error": "On compounds other than oxides and halides in our tests, it missed measured formation enthalpies by 0.06 eV per atom and volumes by 1.6% on average. Its competing phases and elements may have used any of our builds. Put on one zero, their energies agreed within 0.13 meV per atom in nine of ten, but about one magnetic run in fifty ended in another state."}, "notes": ["A learned potential took the relaxation's first steps, and DFT finished it. No distortion of lower symmetry was looked for, except any that an order of spins or orbitals brings, so the crystal may be unstable against one.", "The values with spin–orbit coupling rest on a further run, with no atom moved. All the others leave it out.", "The hull is built from a list of measured and predicted phases of these elements, in the same method. Most of those were relaxed by a learned potential and then loosely by DFT, which in a few left the potential's cell as it was.", "In our tests the cohesive energies of 22 transition metals missed by 0.4 eV per atom on average, and a compound carries its elements' errors in proportion.", "The states at the Fermi level are averaged over about 0.1 eV.", "A label such as S1 counts that element's sites, in the structure's order.", "Our list of phases has no other structure of this formula, so none was compared."], "values": {"formation_energy_eV_per_atom": -0.203, "energy_above_hull_meV_per_atom": 19, "cohesive_energy_eV_per_atom": 3.49, "band_gap_eV": 0.0, "states_at_fermi_level_per_eV_per_atom": 0.71, "unenhanced_sommerfeld_coefficient_mJ_per_K2_per_mol_of_atoms": 1.67, "density_g_per_cm3": 5.55, "volume_Å3_per_atom": 19.64, "magnetic_order": "none", "formation_energy_with_spin_orbit_eV_per_atom": -0.205, "band_gap_with_spin_orbit_eV": 0.0, "states_at_fermi_level_with_spin_orbit_per_eV_per_atom": 0.7, "dimensions_of_bonding": 3, "is_polar": false, "nearest_neighbours_Å": {"Cu–S": 2.23, "Cu–Se": 2.37, "Cu–Te": 2.54}, "neighbours": {"Cu": "2 S at 2.23 and 2.24 Å, 1 Se at 2.37 Å and 1 Te at 2.54 Å [CuS₂SeTe tetrahedron, angles 102 to 117°]", "Te": "4 Cu at 2.54 Å", "Se": "4 Cu at 2.37 Å", "S1": "4 Cu at 2.23 Å", "S2": "4 Cu at 2.24 Å"}, "shortest_distances_of_other_pairs_Å": {"Cu–Cu": 3.43}, "lowest_mixture_of_other_formulas": [{"formula": "Cu3Se2S", "space_group": "Cmcm", "share_of_atoms": 0.375, "formation_energy_eV_per_atom": -0.239, "structure_is_from": "OQMD"}, {"formula": "CuS", "space_group": "R-3m", "share_of_atoms": 0.375, "formation_energy_eV_per_atom": -0.293, "structure_is_from": "our own calculations"}, {"formula": "CuTe", "space_group": "C2/m", "share_of_atoms": 0.25, "formation_energy_eV_per_atom": -0.091, "structure_is_from": "our own calculations"}], "energy_above_that_mixture_meV_per_atom": 19}, "structure": {"cell": {"a": 5.393, "c": 10.806}, "sites": [["Cu", "8g", 0.214, 0.2355, 0.6315], ["Te", "2a", 0, 0, 0], ["Se", "2c", 0, 0.5, 0.25], ["S", "2b", 0, 0, 0.5], ["S", "2d", 0, 0.5, 0.75]], "relaxed_in": "r²SCAN", "before_relaxation": {"source": "a calculated one from the Alexandria database", "space_group": "I-4", "cell": {"a": 5.442, "c": 10.897}, "sites": [["Cu", "8g", 0.2132, 0.2358, 0.6316], ["Te", "2a", 0, 0, 0], ["Se", "2c", 0, 0.5, 0.25], ["S", "2b", 0, 0, 0.5], ["S", "2d", 0, 0.5, 0.75]]}}, "notes_on_the_results": {"notes": ["Through its 1 Te, 1 Se and 2 S, Cu shares corners with 12 Cu (Cu–S/Se/Te–Cu 101 to 115°).", "The formation energy is relative to fcc Cu, trigonal Te, trigonal Se and orthorhombic S₈.", "The CuS in the mixture lies 8 meV per atom below a measured form, which is in space group P6_3/mmc (COD 9009723).", "The CuTe in the mixture lies 12 meV per atom below a measured form, which is in space group Pmmn (COD 1526237).", "No lower state came from starting with parallel or opposed spins."]}, "run_times": {"relaxation_and_ground_state": ["The learned potential PET-MAD, first guess at the structure, which DFT may not use (8 atoms): 12 s on 4 vCPUs (Intel Xeon).", "r²SCAN single point, 8 runs (8 atoms): from 11 s (75 k-points, spin-polarised) to 25 s (600 k-points) on 4 vCPUs (AMD EPYC), summing to 2.2 min.", "r²SCAN single point, 4 runs (spin-polarised, light settings): from 10 s (16 atoms, 100 k-points) to 16 s (8 atoms, 200 k-points) on 16 vCPUs (AMD EPYC), summing to 51 s.", "r²SCAN relaxation (8 atoms, 245 k-points, 4 steps): 11 s on 16 vCPUs (AMD EPYC).", "r²SCAN single point with band energies (8 atoms, 300 k-points, bands at 242 k-points): 17 s on 16 vCPUs (AMD EPYC).", "r²SCAN single point with density of states (8 atoms, 128 k-points, 1,024-point k-mesh for the density of states): 23 s on 4 vCPUs (AMD EPYC).", "r²SCAN+SOC single point with density of states (8 atoms, 128 k-points, 1,024-point k-mesh for the density of states): 25 s on 16 vCPUs (AMD EPYC).", "Together these used 39 vCPU-minutes."]}}